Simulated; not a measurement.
{"step": "Hf(NH)Br4* → HfBr4* + NH*", "face": "HfN(100)", "about": "Part of a network of reactions for the thermal atomic layer deposition of HfN on itself. The slab was cut from the crystal at rev-vdW-DF2's lattice (a = 4.529 Å), and is 6.9 Å thick, with its lowest 50% of atoms held and Hf and N outermost. In rev-vdW-DF2 it had the lowest surface energy of 6 endings with the film's own formula, of 6 low-index faces that aren't polar, each in its smallest cell. In rev-vdW-DF2's tests of this slab with Cl, CO and an adatom, a finer k-mesh than the energies' moved an energy of adsorption by up to 0.02 eV (1.1%), a wider cell (where the site was the same) by 0.01 eV (0.6%), and more held layers by 0.07 eV (3.0%), where the percentages are of those energies' mean size. Its low work function can bring the program's warning of density in the vacuum, but 7.5 Å more vacuum moved the energies of NH₃, NH₂ and Br by at most 0.001 eV (0.1% of their binding). Vibrations are taken on a rigid slab, so by the reduced mass the stretch of a bond to one of its N, other than H's, can be a quarter or more too low.", "method": "Plane-wave PAW DFT in our DFT code. rev-vdW-DF2 made the structures and vibrations, from starts that learned potentials proposed, and r²SCAN+rVV10, optB88-vdW and RPBE are single points on those structures. optB88-vdW is close kin to rev-vdW-DF2, so their agreement shows little, and RPBE has no dispersion, so it binds large fragments too weakly. A star marks what is adsorbed. Each fragment is alone in its cell on a clean face, where a film that grows is crowded and rough. Energies are electronic, with no zero-point energy unless they say so. The slab is Hf40N40, with its lowest 40 atoms held, in a cell of 1.03 nm² by 25 Å, with a dipole correction. Its k-mesh is 2×2 shifted for structures and 3×3 for energies, which are extrapolated from a Gaussian smearing of 0.2 eV. Each energy had a search for lower electronic states. rev-vdW-DF2's also tested for a magnet, and the other methods have spin only where it found one. Wavenumbers are with the slab held still, so by the reduced mass the stretch of a bond to one of its atoms is too low, by up to about half where that atom is much the lighter. Reactants and products are each at their lowest found, and apart, from runs that aren't among those timed here. For a metal complex that any cycle doses, a whole silane, H2, O2, O3 and N2O, that is only among the forms in which it lands from the gas. Atoms count as bonded within 1.22 times the sum of their covalent radii plus 0.1 Å, and hollows of different stacking aren't told apart.", "search": "The learned potential PET-MAD began 18 scans and 40 guesses with the bonds half made, and refined the lowest, which it also tried at 24 other places. Another learned potential climbed from 32 copies of the lowest tops. DFT tried 1 of the lowest paths, and a lower one may exist. Moves between sites and conformers are taken to be faster than the step. One calculator jumped between all these structures, which is the likely cause of any warning on its trajectory's energy.", "known_errors": ["Against 15 barriers of small molecules on Ru, Rh, Ir and NiAl, derived from measurements (three are those of functionals that match molecular beams, one of them RPBE), the mean absolute error was 0.41 eV (46% of the mean size) in rev-vdW-DF2, 0.50 (55%) in r²SCAN+rVV10, 0.35 (39%) in optB88-vdW and 0.16 (18%) in RPBE. On average rev-vdW-DF2 put the 7 from the gas 0.56 eV (77%) too low, the 5 splittings on the surface 0.29 eV (31%) too low and the 3 recombinations 0.28 eV (22%) too high. In rev-vdW-DF2, 29 differences between them of over 0.2 eV (0.87 on average) were 58% off, and 86% had the right sign. So rev-vdW-DF2 missed our pass mark (0.2 eV and 25%, with differences under 50% off and 85% right in sign). RPBE met it. Trends between faces are barely tested. No measured case had a halogen, a precursor or a large ligand, or was on Mo or a silicide.", "In all 26 whole reactions that were checked against tabulated enthalpies (of metal halides, carbonyls and RuO₄), all four methods put the way from the gaseous precursor to the film too far uphill, by a mean 1.6 to 1.9 eV a molecule (47% to 57% of the mean size). Their spread doesn't show this error, and how it's shared among the steps is unknown.", "A random 162 steps were searched again on PET-MAD alone, about three times as hard and from another seed. In rev-vdW-DF2 its top was over 0.1 eV lower (about 14% of a typical barrier) in 24, and that much higher in 11. Only 10 of the lower ones were converged saddles that lead to the products, and those were at most 0.5 eV lower.", "As a test of the program alone, VASP made r²SCAN+rVV10 single points on the same structures for 1099 steps of smaller fragments without spin. Its barriers differed from our DFT code's by a mean 0.004 eV (0.6% of their mean size), and by at most 0.03."], "outcome": "The top is a saddle that was converged on DFT's forces, with a negative curvature along its mode. DFT relaxations from its two sides gave the structures before and after it. Those could stop at 0.05 eV/Å, so either may be a shelf and no true minimum.", "top_above_the_reactants_eV": {"rev-vdW-DF2": 1.99, "r²SCAN+rVV10": 2.1, "optB88-vdW": 1.97, "RPBE": 2.09, "range": "0.13 eV, 6% of their mean size (0.13 eV without RPBE)"}, "reaction_energy_eV": {"rev-vdW-DF2": 0.94, "r²SCAN+rVV10": 0.95, "optB88-vdW": 0.91, "RPBE": 1.0, "range": "0.09 eV, 9% of their mean size (0.04 eV without RPBE)", "signs": "agree"}, "rates": {"about": "By transition-state theory, at kT/h over the highest in free energy of the top and the two sides, with no tunnelling, diffusion or count of equivalent paths. Where two fragments meet, a constant is per site, and is to be multiplied by both coverages. The adsorbate's atoms vibrate harmonically on a rigid slab, with imaginary modes and those under 50 cm⁻¹ raised to that, which understates the entropy of what is loosely bound.", "°C": [200, 300, 400], "forward": {"rev-vdW-DF2_zero_point_change_to_the_top_eV": -0.02, "rev-vdW-DF2_prefactor_over_the_top_at_300_°C_per_s": "1.5e+12", "log10_rate_constant_per_s": {"rev-vdW-DF2": [-8.8, -5.1, -2.6], "r²SCAN+rVV10": [-10.0, -6.1, -3.4], "optB88-vdW": [-8.7, -5.0, -2.5], "RPBE": [-9.9, -6.0, -3.3], "range": [1.3, 1.1, 0.9], "range_without_RPBE": [1.3, 1.1, 0.9]}}, "backward": {"rev-vdW-DF2_zero_point_change_to_the_top_eV": -0.01, "rev-vdW-DF2_prefactor_over_the_top_at_300_°C_per_s": "1.4e+12", "log10_rate_constant_per_s": {"rev-vdW-DF2": [1.1, 3.0, 4.4], "r²SCAN+rVV10": [-0.1, 2.1, 3.6], "optB88-vdW": [0.9, 2.9, 4.2], "RPBE": [0.7, 2.7, 4.1], "range": [1.2, 0.9, 0.8], "range_without_RPBE": [1.2, 0.9, 0.8]}}}, "in_rev-vdW-DF2": {"apart": {"Hf(NH)Br4*": "Hf to 4 Hf and 1 N; Br to 1 Hf (×3); N to 1 Hf", "HfBr4*": "Hf to 4 Hf and 1 N; Br to 1 Hf (×4)", "NH*": "N to 1 Hf"}, "along_the_path": {"before": {"eV_against_the_top_on_the_structures_mesh": -2.0, "parting_Hf1–N6_Å": 1.99, "bonded": "Hf to 4 Hf and 1 N; Br to 1 Hf (×3); N to 1 Hf"}, "top": {"eV_against_the_top_on_the_structures_mesh": 0.0, "parting_Hf1–N6_Å": 3.06, "bonded": "Hf to 4 Hf and 1 N; Br to 1 Hf (×3); N to 2 Hf"}, "after": {"eV_against_the_top_on_the_structures_mesh": -0.03, "parting_Hf1–N6_Å": 3.55, "bonded": "Hf to 4 Hf and 1 N; Br to 1 Hf (×3); N to 2 Hf"}}, "at_the_top": {"bonds_to_the_slab_Å": {"Hf1–N(s)": [2.3], "Hf1–Hf(s)": [3.05, 3.29, 3.4, 3.56], "Br3–Hf(s)": [2.72], "Br4–Hf(s)": [2.69], "Br5–Hf(s)": [2.73], "N6–Hf(s)": [2.13, 2.22]}, "own_bonds_Å": {"Hf1–Br2": 2.54, "Hf1–Br3": 2.66, "Hf1–Br4": 2.72, "Hf1–Br5": 2.71, "N6–H7": 1.03}, "bader_charge_e": -1.71, "bader_charges_e": {"Hf1": 1.83, "Br2": -0.59, "Br3": -0.62, "Br4": -0.64, "Br5": -0.63, "N6": -1.37, "H7": 0.31}, "work_function_eV": {"clean": 2.87, "with_it": 4.54}, "d_band_centre_of_the_bonded_atoms_when_clean_eV": 1.44, "largest_move_of_a_slab_atom_Å": 0.35, "wavenumbers_cm-1": "9 34 46 50 67 82 95 109 122 138 140 157 166 179 196 221 291 491 564 789 3306", "structure_Å": "Hf1 0.00 0.00 2.38; Br2 0.66 1.07 4.59; Br3 -2.48 0.92 2.64; Br4 2.30 -1.42 2.68; Br5 -1.14 -2.43 2.75; N6 0.40 2.95 1.69; H7 1.10 3.16 2.42; Hf(s) 0.98 1.70 0.06; Hf(s) 2.02 -1.37 0.01; Hf(s) -2.12 0.63 -0.05; Hf(s) -1.05 -2.45 0.03; N(s) -0.06 -0.36 0.12; Hf(s) -0.02 4.50 0.17"}}, "doubts": ["Some of these results are doubtful; see the notes after them."], "notes_on_the_results": {"doubts": ["On a rigid slab the saddle has no imaginary mode, so its lowest one is left out of the rates."]}, "run_times": ["a search for a fragment's poses with the learned potential PET-MAD (87 atoms): 529 s on 16 vCPUs (AMD EPYC).", "a search for a step's saddles with the learned potential PET-MAD (87 atoms): 726 s on 16 vCPUs (Intel Xeon).", "rev-vdW-DF2 search for a saddle and its ends in our DFT code, with the learned potential PET-MAD choosing the steps (87 atoms): 980 s on 16 vCPUs (Intel Xeon).", "rev-vdW-DF2 relaxation of a slab in our DFT code (80 atoms): 41 s on 16 vCPUs (AMD EPYC).", "rev-vdW-DF2 single point on a slab in our DFT code, with a search for lower electronic states, 3 runs (80 to 87 atoms): 50 to 1,201 s each on 16 vCPUs (AMD EPYC, Intel Xeon).", "r²SCAN+rVV10 single point on a slab in our DFT code, with a search for lower electronic states, 2 runs (80 to 87 atoms): 185 to 361 s each on 16 vCPUs (AMD EPYC, Intel Xeon).", "optB88-vdW single point on a slab in our DFT code, with a search for lower electronic states, 2 runs (80 to 87 atoms): 68 to 105 s each on 16 vCPUs (AMD EPYC).", "RPBE single point on a slab in our DFT code, with a search for lower electronic states, 2 runs (80 to 87 atoms): 60 to 89 s each on 16 vCPUs (AMD EPYC, Intel Xeon).", "searches for saddles and their ends with a learned potential, and not DFT (87 atoms): 28 s on one shared H100.", "rev-vdW-DF2 force constants of an adsorbate by finite differences in our DFT code, 2 runs (87 atoms): 352 to 612 s each on 16 vCPUs (AMD EPYC)."]}